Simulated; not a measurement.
{"formula": "NpBe13", "space_group": "Fm-3c", "property": "surface energy and work function", "of": {"face": "(1 1 1)", "terminations": ["3 Be, with Np at 0.23 Å beneath it as cut", "3 Be, with Be at 0.36 Å beneath it as cut"]}, "method": {"name": "r²SCAN on a slab", "program": "dft", "known_error": "In our r²SCAN tests on four faces of Fe and Ni, work functions were 0.25 to 1.0 eV too low, and Fe's mean surface energy matched measurement; other magnets' are untested."}, "notes": ["The slab was started in the crystal's magnetic order, and no other was tried at the face.", "Its f electrons can settle in other orbitals than the crystal's, which isn't checked directly. In our tests that moved a metal's surface energy by about 0.1 J/m², and made an oxide's far too high.", "The surface stress is rough: in our test on one face of a metal, it went from 0.8 to 1.9 N/m with the mesh and the thickness.", "The moments are sizes, for each element's outermost atoms, however deep those lie. Each is within a sphere whose radius is about 0.4 of its atom's shortest bond, so a change in that bond at the face changes the value by that alone.", "The cut breaks 53.0 Be–Be (2.14 to 2.34 Å) and 26.5 Np–Be (3.00 to 3.02 Å) bonds per nm², for the two new faces together.", "The slab's two sides differ, so its energy and stress are their means, and any pair of numbers is in the order of the terminations.", "The slab is bare and stoichiometric. A learned potential (PET-OMat) chose its cut and starting positions, from which r²SCAN relaxed it, with its middle held. A reconstruction may have been missed, and no other thickness was tried.", "The values leave out spin–orbit coupling.", "The remaining notes are on the crystal's structure and ground state.", "A partly filled 5f shell has several states in r²SCAN, and a calculation can end in one that is up to 0.1 eV per atom above the lowest, with another gap and another ranking of the magnetic orders. In our tests, r²SCAN's volumes for metals with moments on uranium, plutonium or americium ran from 6% too small to 15% too large.", "The ground state's moments on neptunium are the spins alone, without the orbital moments that spin–orbit coupling brings. The real moments on neptunium, and their order, may be quite different, and in many such metals they vanish.", "DFT can miss strong correlation in the 5f bands of neptunium, so the real states at the Fermi level may be quite different.", "r²SCAN can give a metal moments that are too large, or that the real one lacks, and can choose the wrong order."], "caution": "Some of these results are doubtful; see the notes after them.", "values": {"mean_surface_energy_J_per_m2": 2.52, "work_function_eV": [3.98, 4.72], "mean_tensile_surface_stress_averaged_over_directions_N_per_m": 1.3, "outer_atoms_move_out_from_slab_middle_A": [{"Be": -0.11}, {"Be": -0.15}], "moment_within_spheres_of_topmost_atoms_μB": [{"Np": 3.83}, {"Np": 3.48}], "their_moment_within_spheres_in_the_crystal_μB": [{"Np": 3.54}, {"Np": 3.54}]}, "structure": {"cell": {"a": 10.242}, "sites": [["Np", "8a", 0.25, 0.25, 0.25], ["Be", "8b", 0, 0, 0], ["Be", "96i", 0, 0.1141, 0.1761]], "relaxed_in": "r²SCAN", "starting_structure": "a calculated one from the Materials Project", "slab": {"atoms": 56, "thickness_A": 11.9, "surface_cell": {"a": 7.23, "b": 7.23, "gamma": 120.0}}}, "ground_state": {"method": "r²SCAN", "program": "dft", "energy_above_hull_meV_per_atom": 0, "magnetic_order": "antiferromagnetic"}, "notes_on_the_results": {"notes": ["The final run lies 0.04 J/m² below the end of the relaxation, so it may be in another state of its spins or orbitals, in which the atoms weren't relaxed.", "The final run leaves forces of up to 0.11 eV/Å, so the moves are rough.", "The remaining notes are on the crystal's structure and ground state.", "A distortion to a lower symmetry strains the crystal by up to 0.3% and shifts atoms by up to 0.01 Å, which is averaged out in the structure that is given."]}, "run_times": {"this_property": ["The learned potential PET-OMat, first guess at the structure, which DFT may not use (56 atoms): 10 s on 4 vCPUs (AMD EPYC).", "The learned potential PET-OMat, screening and relaxations of candidate slabs, 5 runs: from 15 s (at most 96 atoms) to 3.0 min (at most 200 atoms, 1 face) on 16 vCPUs, summing to 7.8 min.", "r²SCAN relaxation in a fixed cell, with its SCF unconverged, 3 runs (168 atoms, spin-polarised, cell with vacuum): from 89 min (9 k-points) to 2.6 h (15 k-points) on 16 vCPUs (Intel Xeon), summing to 6.1 h.", "r²SCAN relaxation in a fixed cell, 3 runs (168 atoms, spin-polarised, cell with vacuum): from 2.0 h (9 k-points, 6 steps) to 3.7 h (15 k-points, 4 steps) on 32 vCPUs (AMD EPYC), summing to 8.8 h.", "r²SCAN relaxation in a fixed cell (56 atoms, 25 k-points, spin-polarised, cell with vacuum, 5 steps): 7.3 min on 16 vCPUs (Intel Xeon).", "r²SCAN single point, with its SCF unconverged, 3 runs (168 atoms, spin-polarised, cell with vacuum): from 53 min (25 k-points) to 2.0 h (32 k-points) on 32 vCPUs, summing to 4.4 h.", "r²SCAN single point, out of memory, 2 runs (168 atoms, spin-polarised, cell with vacuum): 3 s (32 k-points) and 12 s (25 k-points) on 32 vCPUs.", "r²SCAN single point, 2 runs (168 atoms, 32 k-points, spin-polarised, cell with vacuum): 2.1 to 4.7 h each on 32 vCPUs (Intel Xeon).", "r²SCAN single point, 3 runs (56 atoms, spin-polarised): from 15 min (64 k-points, cell with vacuum) to 30 min (384 k-points) on 16 vCPUs (Intel Xeon), summing to 65 min.", "Together these used 759 vCPU-hours.", "These runs were for 4 cuts of its faces together."]}}